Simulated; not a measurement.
{"formula": "FeZr3F15", "space_group": "R-3c", "property": "refractive index and optical absorption", "method": {"name": "r²SCAN+U by independent particles, moved to HSE06's gap, without excitons, local fields, phonons or spin–orbit coupling", "program": "dft", "known_error": "We have no test on magnets, and in our tests on 54 other crystals with direct gaps over 1.2 eV, it missed the refractive index measured below the gap by 3% on average."}, "notes": ["In a magnet one shift for all transitions is crude, and those within an ion's own shell, which colour many such crystals, are missing.", "The onsets share the error of HSE06's gap. In our tests on 44 magnetic insulators of 3d metals, HSE06 missed the measured gap, mostly an edge of absorption, by 0.7 eV on average, and was usually too wide.", "Coordinates of k are in the reciprocal axes of the conventional cell.", "The remaining notes are on the crystal's structure and ground state.", "In our tests on five chlorides and bromides, the gap in r²SCAN with a U was up to 1.5 eV too narrow. We have tested no fluoride, whose gap may be several eV too narrow.", "r²SCAN+U can choose the wrong magnetic order, or give one to a crystal that really has none."], "caution": "The crystal's structure or ground state is in some doubt; see the notes after the results.", "values": {"refractive_index_at_long_wavelengths": 1.6, "electronic_permittivity": 2.57, "refractive_index_at_589_nm": 1.62, "birefringence_at_long_wavelengths": 0.006, "birefringence_at_589_nm": 0.006, "abbe_number": 59, "onset_of_direct_absorption_at_1_per_μm_eV": 5.86, "onset_above_band_gap_eV": 0.35, "onset_of_direct_absorption_at_10_per_μm_eV": 5.99, "direct_absorption_at_589_nm_per_μm": 0, "efficiency_of_an_ideal_solar_cell_0.5_μm_thick_by_direct_absorption_percent": 0.0}, "structure": {"cell": {"a": 11.95, "c": 11.059}, "sites": [["Fe", "6a", 0, 0, 0.25], ["Zr", "18e", 0.432, 0, 0.25], ["F", "18e", 0.7077, 0, 0.25], ["F", "36f", 0.0579, 0.4808, 0.6227], ["F", "36f", 0.0734, 0.155, 0.1486]], "relaxed_in": "r²SCAN+U (U = 2.5 eV on Fe)", "starting_structure": "a guess, made by putting other elements into another crystal's structure, and relaxing or resizing it with learned potentials"}, "ground_state": {"method": "r²SCAN+U", "program": "dft", "energy_above_hull_meV_per_atom": 5, "magnetic_order": "ferromagnetic", "kind_of_order_is_decided_in_this_method": false}, "notes_on_the_results": {"notes": ["Every transition is moved up by 1.48 eV, which makes the least direct gap 5.86 eV, as in HSE06. The band gap in HSE06 is 5.51 eV, and without a phonon or the flip of a spin nothing is absorbed between the two.", "The transition across r²SCAN+U's least direct gap, at the zone-boundary point k = (0.5, 0.5, 0), is weak: its Kane energy 2|p|²/m is 0.09 eV, as a mean over polarisations (0.14 across c and 0.00 along c). That is summed over the 5 transitions within about 0.03 eV of the lowest. The first transition at that point whose mean Kane energy is 1 eV or more lies 2.23 eV higher.", "The polarisations' onsets lie close together: their spread, from where one reaches 1 per μm to where all do, is 0.01 eV.", "Up to 13 eV, the mean ε₂, smoothed by 0.1 eV, has peaks of 0.94 at 6.1 eV, 0.53 at 7.1 eV, 2.8 at 10.8 eV and 3.3 at 11.9 eV.", "The remaining notes are on the crystal's structure and ground state.", "The magnetic order is undecided, since the lowest states are too close to rank with confidence."]}, "run_times": {"this_property": ["HSE06 single point with band energies (38 atoms, 3×3×3 k-mesh, bands at 4 k-points, spin-polarised): 75 s on 32 vCPUs (AMD EPYC).", "r²SCAN+U single point with independent-particle optics (38 atoms, 100 k-points, 305 bands, k·p interpolation between the k-points, spin-polarised): 71 s on 16 vCPUs (AMD EPYC).", "r²SCAN+U single point with independent-particle optics (38 atoms, 100 k-points, 1 k-point for the optics, 102 empty bands, spin-polarised): 65 s on 16 vCPUs (AMD EPYC).", "Together these used 76 vCPU-minutes."]}}